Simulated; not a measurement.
{"formula": "AgScF5", "space_group": "Immm", "property": "electronic permittivity and Born charges", "method": {"name": "HSE06 perturbation theory, with the ions held, on the structure from r²SCAN, in its magnetic order and averaged over that order's domains", "program": "dft", "known_error": "In our tests of HSE06 on 15 magnetic insulators, beside four in which it gave no value or didn't finish, the electronic permittivity was typically 6% from the measured one, and no crystal's mean error was much over 10%, except in two compounds of Eu, whose values were 20 and 51% too high, but no tested crystal had a moment on a 4d or 5d metal."}, "notes": ["The indices and the reflectance, at normal incidence, hold well below the gap and above the vibrations, and the polarisability is by Clausius and Mossotti's relation. A single permittivity is a mean over directions, and the single index and the reflectance follow from the mean electronic permittivity. The principal indices are listed lowest first, and the birefringence is their spread.", "Tensors have x along a and y in the plane of a and b, and a Born tensor is that of the atom at its site's listed position, with a row for each direction of the field. An element's sites are numbered in the structure's order.", "The remaining notes are on the crystal's structure and ground state.", "r²SCAN can choose the wrong magnetic order, or give one to a crystal that really has none."], "caution": "Some of these results are doubtful; see the notes after them.", "structure": {"cell": {"a": 3.98, "b": 6.66, "c": 8.072}, "sites": [["Ag", "2a", 0, 0, 0], ["Sc", "2c", 0.5, 0.5, 0], ["F", "2d", 0.5, 0, 0.5], ["F", "4h", 0, 0.3018, 0.5], ["F", "4i", 0, 0, 0.2506]], "relaxed_in": "r²SCAN", "starting_structure": "a calculated one from the Alexandria database"}, "values": {"electronic_permittivity": 2.47, "refractive_index": 1.57, "principal_refractive_indices": [1.507, 1.549, 1.658], "birefringence": 0.151, "reflectance_below_the_gap": 0.05, "electronic_polarisability_Å3_per_formula_unit": 8.41, "electronic_permittivity_tensor": [[2.4, 0, 0], [0, 2.27, 0], [0, 0, 2.75]], "born_charges_e": [{"site": "Ag", "mean": 2.42, "tensor": [[2.44, 0, 0], [0, 1.87, 0], [0, 0, 2.95]]}, {"site": "Sc", "mean": 4.06, "tensor": [[3.74, 0, 0], [0, 4.01, 0], [0, 0, 4.42]]}, {"site": "F1", "mean": -1.33, "tensor": [[-2.46, 0, 0], [0, -0.82, 0], [0, 0, -0.72]]}, {"site": "F2", "mean": -1.29, "tensor": [[-1.28, 0, 0], [0, -1.96, 0], [0, 0, -0.61]]}, {"site": "F3", "mean": -1.29, "tensor": [[-0.57, 0, 0], [0, -0.57, 0], [0, 0, -2.71]]}]}, "ground_state": {"method": "r²SCAN", "program": "dft", "energy_above_hull_meV_per_atom": 66, "magnetic_order": "antiferromagnetic"}, "notes_on_the_results": {"notes": ["Where the gap without exact exchange is narrow or closed, as it is here, HSE06's electronic permittivity can be far off.", "The structure's stability wasn't tested in HSE06. In r²SCAN a vibration at Γ is imaginary, at 123i cm⁻¹.", "The remaining notes are on the crystal's structure and ground state.", "Without a U, the gap in r²SCAN of a compound with moments on an open d shell can be several times too narrow."]}, "run_times": {"this_property": ["HSE06 single point (14 atoms, 45 k-points, spin-polarised): 39 s on 16 vCPUs (Intel Xeon).", "HSE06 DFPT permittivity and Born charges with their ground state (14 atoms, 45 k-points, further k-points of its own for the field's response, spin-polarised): 7.7 min on 32 vCPUs (Intel Xeon).", "Together these used 4.3 vCPU-hours."]}}